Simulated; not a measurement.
{"material": "amorphous Zr₇₁Ta₁₉Cu₁₀", "nominal_atomic_percent": {"Cu": 10.0, "Ta": 19.0, "Zr": 71.0}, "how_its_cells_were_made": "The learned potential PET-MAD-S 1.6 cooled 6 melts of about 100 atoms (starting temperature 2100 to 2400 K) at 16 to 50 K/ps, with its pressure corrected to DFT's, to 45% of their starting temperature, and then to 300 K in a few ps. VASP, in r²SCAN at one k-point, without spin, then relaxed each glass's atoms and volume at 0 K. So fast a quench leaves more disorder than a real glass has, and the composition may really crystallise or unmix.", "cell": "Number 4 of 6. One cell's values scatter about the glass's.", "atoms_in_the_cell": {"Cu": 10, "Ta": 20, "Zr": 73}, "structure": {"method": "A learned potential's quench, relaxed in r²SCAN by VASP.", "cubic_cell_side_angstrom": 12.993, "positions_angstrom": {"Cu": [[11.27, 7.38, 2.12], [0.66, 8.06, 12.28], [10.47, 1.94, 11.59], [3.07, 9.5, 7.2], [9.23, 2.61, 9.3], [1.67, 11.29, 8.54], [4.32, 8.78, 4.07], [5.41, 9.95, 8.83], [2.58, 8.31, 0.91], [4.42, 2.91, 1.58]], "Ta": [[5.71, 3.38, 12.07], [3.88, 4.73, 10.39], [6.72, 0.83, 8.49], [10.12, 9.32, 10.04], [6.28, 2.2, 3.79], [6.55, 0.12, 5.61], [6.93, 3.02, 6.44], [12.39, 0.14, 12.56], [12.44, 12.83, 7.88], [0.8, 6.13, 1.02], [1.98, 0.87, 8.29], [1.85, 9.12, 4.64], [5.69, 9.16, 11.27], [4.43, 4.64, 7.58], [5.42, 12.78, 2.84], [5.19, 12.08, 10.63], [0.98, 11.69, 3.53], [2.09, 6.55, 8.8], [3.54, 5.31, 0.34], [0.92, 11.25, 6.21]], "Zr": [[10.3, 6.48, 4.48], [11.18, 9.3, 12.83], [5.6, 8.83, 6.36], [9.58, 4.44, 7.07], [11.91, 2.43, 7.53], [12.51, 11.0, 10.26], [2.28, 12.63, 10.98], [1.87, 4.07, 5.66], [8.51, 8.52, 5.33], [6.04, 4.98, 1.7], [9.19, 1.86, 4.33], [3.35, 1.44, 3.53], [2.75, 9.53, 9.93], [7.85, 11.2, 10.36], [10.88, 4.59, 2.12], [8.1, 4.54, 3.89], [8.33, 12.62, 2.49], [6.36, 7.08, 3.84], [4.31, 12.1, 7.92], [8.91, 4.17, 12.33], [5.49, 8.15, 1.06], [0.31, 8.96, 2.22], [10.34, 1.61, 1.28], [11.16, 6.26, 12.47], [9.28, 9.53, 2.4], [6.72, 11.15, 0.4], [9.13, 11.4, 4.94], [2.53, 2.73, 12.32], [9.27, 6.31, 10.05], [1.02, 5.23, 11.21], [1.98, 0.21, 1.11], [9.17, 0.81, 7.06], [9.72, 11.96, 12.57], [4.44, 1.93, 9.77], [4.85, 0.7, 0.02], [6.52, 10.31, 3.67], [8.27, 8.59, 12.17], [3.38, 7.4, 11.6], [1.83, 3.92, 2.5], [12.62, 5.61, 7.27], [11.79, 3.72, 4.85], [4.23, 1.85, 6.5], [1.23, 1.07, 5.56], [6.88, 4.06, 9.32], [11.58, 0.05, 4.94], [3.11, 6.83, 6.06], [3.82, 10.63, 12.65], [3.41, 10.54, 2.36], [10.65, 10.67, 7.53], [7.69, 8.3, 8.87], [7.66, 1.22, 11.4], [0.89, 10.66, 12.97], [12.91, 1.66, 2.75], [3.08, 6.68, 2.95], [3.74, 11.63, 5.09], [11.79, 9.52, 4.77], [0.31, 6.55, 4.24], [12.56, 3.4, 0.06], [10.4, 7.62, 7.42], [4.95, 7.16, 8.95], [7.48, 11.12, 7.4], [12.51, 7.63, 9.97], [4.75, 4.35, 4.6], [6.32, 6.2, 11.76], [7.51, 2.33, 1.26], [0.4, 8.74, 7.39], [7.05, 6.01, 6.76], [1.75, 3.67, 8.67], [8.61, 6.66, 1.57], [0.13, 1.67, 10.32], [11.46, 11.78, 2.11], [11.26, 4.23, 9.97], [10.25, 0.03, 9.74]]}}, "density": {"method": "The volume that VASP's r²SCAN gave after the learned potential's quench.", "known_error": "Against 31 measured amorphous metals it was 3% high on average, and its root-mean-square error in a change was 9%.", "g_per_cm3": 8.26}, "resistivity": {"method": "Calculated by the Kubo–Greenwood formula, in r²SCAN without spin, by our plane-wave PAW DFT code, at 500 eV on a shifted 3×3×3 mesh. The formula's delta function is broadened to a half-width of 0.1 eV at 1/e of its height. The conductivity is averaged over the axes. The structure is VASP's relaxed one, with no thermal motion, so the temperature enters only by the Fermi function. Spin–orbit coupling, localisation beyond the cell, and a real sample's impurities, voids and surfaces are left out.", "known_error": "It narrowly missed our bar on 93 measured amorphous metals with under 40% of Mn, Fe and Co. It was about 10% low on average, and the root-mean-square error of the logarithm was 26% (32% among films), against 53% for one constant. By a split made afterwards, the 71 that are based on transition metals give 21% against 28%, with 83% of clearly different pairs in the right order, where our bar is 85%. All ten that measure over 300 µΩ cm came out at 0.4 to 0.7 of that. Only one of the 93 held nitrogen, and none was a boride or phosphide of an early transition metal.", "cautions": ["Some of these results are doubtful; see the notes after them."], "at_300_k_microohm_cm": 151.0, "at_other_broadenings_microohm_cm": {"0.05 eV": 159.0, "0.2 eV": 144.0, "0.4 eV": 138.0}, "notes_on_the_results": {"cautions": ["In this cell, Bragg reflections are stronger than in most of our glasses, and such partial order can lower the resistivity.", "In this cell, the program found no broadening at which the conductivity is level at 300 K.", "Among the checked alloys that were calculated at 100 to 200 µΩ cm, one constant did as well as this method (22%), so a small difference from another such alloy may not be real."]}}, "density_of_states": {"method": "Our sums over the same levels, in r²SCAN without spin, by our plane-wave PAW DFT code, each broadened by exp(−x²/s²) with s = 0.15 eV, and counting both spins.", "known_error": "It wasn't checked against measurements. A measured Sommerfeld coefficient is larger than the bare one, by the electrons' coupling to vibrations and spins.", "at_the_fermi_level_per_ev_and_atom": 1.1}, "run_times": ["r²SCAN ground state and Kubo–Greenwood sums in our DFT code (103 atoms): 487 s on 16 vCPUs (AMD EPYC)."]}